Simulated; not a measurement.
{"formula": "Rb2CeBr4F2", "space_group": "C2/m", "property": "spin–orbit splittings at the band edges", "method": {"name": "r²SCAN with spin–orbit coupling", "program": "dft", "known_error": "In our tests on 11 semiconductors with no atom heavier than tellurium, r²SCAN's split-off energies were typically 5% under the measured ones (in Carrier and Wei, arXiv:cond-mat/0403409), while its gaps are usually too narrow, and its spin splittings have had only one test against measurement (Sakano et al., arXiv:1205.3005)."}, "notes": ["The bands, and so the gap, were made self-consistent with spin–orbit coupling, with no atom moved.", "The crystal has an inversion, which with time reversal keeps every level twofold, so no band's spins are split.", "Coordinates of k are in the reciprocal axes of the conventional cell.", "The remaining notes are on the crystal's structure and ground state.", "The gap of a halide in r²SCAN+rVV10 is typically 25 to 35% too narrow, by our tests."], "values": {"r²SCAN_gap_without_the_coupling_eV": 1.22, "r²SCAN_gap_with_the_coupling_eV": 1.14, "valence_top_at": "near k = (0.01, 0, 0.49)", "conduction_bottom_at": "near k = (0, 0.67, 0)", "valence_spin_splitting_meV": 0, "valence_spin_splitting_coefficient_α_eV_Å": 0, "conduction_spin_splitting_meV": 0, "conduction_spin_splitting_coefficient_α_eV_Å": 0}, "structure": {"cell": {"a": 11.883, "b": 7.883, "c": 5.85, "beta": 102.02}, "sites": [["Rb", "4i", 0.3307, 0, 0.675], ["Ce", "2a", 0, 0, 0], ["Br", "8j", 0.1058, 0.26, 0.7898], ["F", "4i", 0.141, 0, 0.2816]], "relaxed_in": "r²SCAN+rVV10", "starting_structure": "a calculated one from the Alexandria database"}, "ground_state": {"method": "r²SCAN+rVV10", "program": "dft", "energy_above_hull_meV_per_atom": 67, "magnetic_order": "none"}, "notes_on_the_results": {"notes": ["Without the coupling, neither edge is a threefold level that lies clear of the other bands, so no split-off energy is given."]}, "run_times": {"this_property": ["r²SCAN single point, 2 runs (9 atoms): 12 s (36 k-points) and 13 s (147 k-points) on 4 vCPUs (Intel Xeon).", "r²SCAN single point with band energies, 2 runs (9 atoms, 36 k-points): 13 s (bands at 13 k-points) and 18 s (bands at 85 k-points) on 4 vCPUs (Intel Xeon).", "r²SCAN+SOC single point with band energies (9 atoms, 36 k-points, with a search for the band edges over many further k-points): 12 s on 16 vCPUs (Intel Xeon).", "Together these used 6.9 vCPU-minutes."]}}